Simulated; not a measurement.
{"formula": "V2PtN", "space_group": "P6_3/mmc", "property": "Bader charges", "method": {"name": "r²SCAN, with Bader's analysis of the density", "program": "our DFT code", "known_error": "In our tests on over 100 crystals, our DFT code's and VASP's mean charges of an element differed by 0.01 e in the median, and by about 0.3 e at most, in perchlorates, where our DFT code's match a calculation with all the electrons."}, "notes": ["A Bader charge is not an oxidation state: in a salt it's usually smaller, and in an alloy it also counts how the atoms share the space.", "Our own script averages the atoms' charges, and gives any maximum of the density on a bond between two like atoms of a non-metal or metalloid to those atoms.", "Electrons between the atoms, as in an electride, count as an atom's unless the density has a maximum there.", "The values leave out spin–orbit coupling."], "caution": "The crystal's structure or ground state is in some doubt; see the notes after the results.", "structure": {"cell": {"a": 2.883, "c": 12.875}, "sites": [["V", "4f", "1/3", "2/3", 0.583], ["Pt", "2c", "1/3", "2/3", 0.25], ["N", "2a", 0, 0, 0]], "relaxed_in": "r²SCAN", "starting_structure": "a calculated one, made by putting other elements into a structure from the Materials Project or the Crystallography Open Database and relaxing it with the learned potential PET-OMat"}, "values": {"mean_charges_e": {"V": 1.39, "Pt": -1.03, "N": -1.75}, "mean_basin_volumes_Å3": {"V": 8.7, "Pt": 19.7, "N": 9.4}}, "ground_state": {"method": "r²SCAN", "program": "our DFT code", "energy_above_hull_meV_per_atom": 71, "magnetic_order": "antiferromagnetic", "kind_of_order_is_decided_in_this_method": false}, "notes_on_the_results": {"notes": ["The remaining notes are on the crystal's structure and ground state.", "The magnetic order is undecided, since the lowest states are too close to rank with confidence. DFT often gives a metal weak moments that the real one lacks, so this one's may not be real."]}, "run_times": {"this_property": ["Our DFT code, r²SCAN single point with Bader charges (8 atoms, 1,156 k-points, spin-polarised): 97 s on 4 vCPUs (AMD EPYC)."]}}